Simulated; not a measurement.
{"layers_of": "tmeda", "formula": "C6H16N2", "series": "Only the coverage changes.", "abbreviations": {"tmeda": "tetramethylethylenediamine, C6H16N2"}, "face": "NiAl(110)", "about": "Part of a network of reactions for the thermal atomic layer deposition of NiAl on itself. The slab was cut from the crystal at rev-vdW-DF2's lattice (a = 2.881 Å), and is 6.2 Å thick, with its lowest 50% of atoms held and Al and Ni outermost. In rev-vdW-DF2 it had the lowest surface energy of 8 endings of 5 low-index faces that aren't polar, each in its smallest cell, at chemical potentials midway between those of the film's equilibria with its two neighbouring solids. In rev-vdW-DF2's tests of this slab with Cl, CO and an adatom, a finer k-mesh than the energies' moved an energy of adsorption by up to 0.02 eV (1.2%), a wider cell (where the site was the same) by 0.01 eV (1.1%), and more held layers by 0.04 eV (2.9%), where the percentages are of those energies' mean size.", "method": "Plane-wave PAW DFT in our DFT code. rev-vdW-DF2 made the structures and vibrations, from starts that learned potentials proposed, and r²SCAN+rVV10, optB88-vdW and RPBE are single points on those structures. optB88-vdW is close kin to rev-vdW-DF2, so their agreement shows little. RPBE has no dispersion, so it binds large fragments too weakly, to the slab and to each other. A star marks what is adsorbed. Energies are electronic, with no zero-point energy unless they say so. PET-MAD ran with D3 dispersion. The slab is Al32Ni32, with its lowest 32 atoms held, in a cell of 0.94 nm² by 25 Å, with a dipole correction. Its k-mesh is 2×2 shifted for structures and 3×3 for energies, which are extrapolated from a Gaussian smearing of 0.2 eV. Each energy had a search for lower electronic states. rev-vdW-DF2's also tested for a magnet, and the other methods have spin only where it found one. Each layer is the lowest that was found with every copy whole and touching the slab, and with no atom of the slab over about 1.8 Å from its site. It has to repeat with the cell, so an order that doesn't fit is missed. Copies may not come within bonding distance, of about 1.25 single bonds, except by metal, Si or B atoms, or as bare P. Nothing here tests a layer against breaking up, or against a compound of the film. The cell holds only a few copies, and some counts can't pack evenly in it. So where the binding jumps, and by how much, depends on the cell as well as on the ligand. ", "known_errors": ["Against 9 binding energies of H, O and small molecules on Ru, Rh and Ir, derived from measurements, the mean absolute error was 0.33 eV (29% of the mean size) in rev-vdW-DF2, 0.49 (43%) in r²SCAN+rVV10, 0.33 (29%) in optB88-vdW and 0.29 (25%) in RPBE. In rev-vdW-DF2, all of them were too strong. RPBE's error is mostly that of NH₃ and two alkanes, which it binds too weakly or not at all. In rev-vdW-DF2, 7 differences between them of over 0.2 eV (0.61 on average) were 25% off, and 100% had the right sign. So rev-vdW-DF2 missed our pass mark (0.2 eV and 25%, with differences under 50% off and 85% right in sign). Trends between faces are barely tested. No measured case had a halogen, a precursor or a large ligand, or was on Mo or a compound.", "Against the 7 densest layers seen in vacuum on Ru and Rh, the mean absolute error was 0.10 of a layer (17% of the mean size) in rev-vdW-DF2, 0.14 (23%) in r²SCAN+rVV10, 0.10 (17%) in optB88-vdW and 0.08 (14%) in RPBE. Ours end where one more molecule binds by under 30 kT, partly at assumed temperatures, and Cl's and Br's were 56% and 31% too dense in rev-vdW-DF2, though slow sticking may limit the measured ones. Against 2 measured falls of binding with coverage on Ru, the mean absolute error was 0.18 eV (41% of the mean size) in rev-vdW-DF2, 0.15 (34%) in r²SCAN+rVV10, 0.18 (40%) in optB88-vdW and 0.07 (16%) in RPBE. So rev-vdW-DF2 met our pass mark (20% in the layers, and 0.2 eV and 50% in the falls). No measured case was of a large ligand, or on Mo or a compound.", "For 42 random fragments and faces, a search twice as long from another seed differed by 0.010 eV a copy on average over 216 counts (4% of their mean change with coverage), and 0.24 at worst, where no atom of the slab had moved by over 0.8 Å. Where one had, it was 0.037 eV a copy on average over 69 counts (11% of their mean change with coverage), and 0.23 at worst.", "In 54 random cases with no spin in the narrower cells, VASP's r²SCAN+rVV10 gave the changes in a copy's mean energy with coverage within 0.011 eV of this program's on average (2.4% of their mean size), and 0.05 eV at worst."], "search": "At each count the learned potential PET-MAD began 64 to 96 relaxations, of ordered and random arrangements and of changes to the lowest. Another learned potential also ranked the lowest, with short anneals. DFT relaxed up to 4 of each count, and a lower one may exist.", "reaction": "tmeda(g) → tmeda*", "how_to_read": "A further copy's energy is the mean for those added since the row before. Structures have z from the clean slab's highest atom, and leave out H. Distances between copies leave out H.", "clean_face_in_rev-vdW-DF2": {"sides_Å": [[9.98, 0.0], [-3.33, 9.41]], "repeats_of_its_smallest_cell": 8, "work_function_eV": 4.89, "highest_atoms_Å": "Al 5.82 4.70 -2.10; Al 0.83 4.70 -2.10; Al 4.16 2.35 -2.10; Al 7.48 0.00 -2.10; Al 9.15 2.35 -2.10; Al 2.49 0.00 -2.10; Al 2.49 7.06 -2.10; Al 7.48 7.06 -2.10; Ni 4.99 7.06 -2.13; Ni 0.00 7.06 -2.13; Ni 3.33 4.70 -2.13; Ni 6.65 2.35 -2.13; Ni 8.32 4.70 -2.13; Ni 1.66 2.35 -2.13; Ni 4.99 0.00 -2.13; Ni 9.98 0.00 -2.13; Al 4.16 5.88 0.00; Al -0.83 5.88 0.00; Al 2.49 3.53 0.00; Al 5.82 1.18 0.00; Al 7.48 3.53 0.00; Al 0.83 1.18 0.00; Al 0.83 8.23 0.00; Al 5.82 8.23 0.00; Ni 6.65 5.88 -0.18; Ni 1.66 5.88 -0.18; Ni 4.99 3.53 -0.18; Ni 8.32 1.18 -0.18; Ni 0.00 3.53 -0.18; Ni 3.33 1.18 -0.18; Ni 3.33 8.23 -0.18; Ni -1.66 8.23 -0.18"}, "layers": [{"copies": 1, "per_nm²": 1.1, "each_further_copy_eV": {"rev-vdW-DF2": -1.45, "r²SCAN+rVV10": -1.57, "optB88-vdW": -1.57, "RPBE": 0.15, "range": "1.72 eV, 145% of their mean size (0.12 eV without RPBE)", "signs": "differ, but only by RPBE's"}, "in_rev-vdW-DF2": {"copies_by_their_bonds": {"N to 1 Al (×2)": 1}, "bonds_to_the_slab_Å": {"N–Al": "2.33"}, "mean_bader_charge_e": -0.21, "work_function_eV": 3.01, "largest_move_of_a_slab_atom_Å": 0.26, "structure_Å": "C 1.63 9.81 3.21; N 2.69 10.61 2.57; C 2.54 12.01 3.01; C 4.07 10.17 2.95; C 4.26 8.65 2.95; N 5.63 8.21 2.58; C 5.78 6.81 3.02; C 6.70 9.01 3.21"}}, {"copies": 2, "per_nm²": 2.1, "each_further_copy_eV": {"rev-vdW-DF2": -0.8, "r²SCAN+rVV10": -0.81, "optB88-vdW": -1.06, "RPBE": 0.48, "range": "1.54 eV, 196% of their mean size (0.26 eV without RPBE)", "signs": "differ, but only by RPBE's"}, "mean_of_all_copies_eV": {"rev-vdW-DF2": -1.12, "r²SCAN+rVV10": -1.19, "optB88-vdW": -1.32, "RPBE": 0.31}, "in_rev-vdW-DF2": {"copies_by_their_bonds": {"N to 1 Al": 2}, "bonds_to_the_slab_Å": {"N–Al": "2.32"}, "to_the_nearest_other_copy_Å": "3.64", "mean_bader_charge_e": -0.14, "work_function_eV": 3.02, "largest_move_of_a_slab_atom_Å": 0.33, "structure_Å": "C 4.32 5.05 4.08; N 4.50 3.63 4.37; C 3.78 3.27 5.57; C 4.08 2.83 3.21; C 4.54 1.38 3.22; N 5.89 1.13 2.65; C 6.32 -0.23 3.04; C 6.90 2.08 3.15; C -2.33 9.75 4.08; N -2.15 8.33 4.36; C -2.88 7.97 5.57; C -2.57 7.53 3.21; C -2.11 6.08 3.22; N -0.76 5.83 2.65; C -0.33 4.47 3.04; C 0.25 6.78 3.15"}}], "denser_layers": "With 3 copies PET-MAD's relaxations left no such layer: a copy rose out of contact with the slab (28 starts); two copies came within bonding distance (4 starts). DFT didn't try that count. So the last row is where the search ended, and a real layer may saturate before or after it.", "whether_the_methods_agree_on_further_copies": {"margin_eV": 0.05, "on_each_member's_sign": {"agree": 0, "disagree": 2}, "on_each_pair's_order": {"agree": 1, "disagree": 0}}, "run_times": ["a search for a fragment's layers with the learned potential PET-MAD (160 atoms): 1,664 s on 16 vCPUs (AMD EPYC).", "anneals by molecular dynamics, and relaxations with a learned potential, and not DFT, 2 runs (88 to 112 atoms): 99 s each on one shared H100.", "relaxations with a learned potential, and not DFT, 2 runs (88 to 112 atoms): 2 s each on one shared H100.", "rev-vdW-DF2 relaxation of a slab in our DFT code, 10 runs (64 to 112 atoms): 23 to 165 s each on 16 vCPUs (AMD EPYC, Intel Xeon).", "rev-vdW-DF2 single point on a slab in our DFT code, with a search for lower electronic states, 4 runs (64 to 112 atoms): 12 to 166 s each on 16 vCPUs (AMD EPYC).", "r²SCAN+rVV10 single point on a slab in our DFT code, with a search for lower electronic states, 3 runs (64 to 112 atoms): 68 to 157 s each on 16 vCPUs (AMD EPYC).", "optB88-vdW single point on a slab in our DFT code, with a search for lower electronic states, 3 runs (64 to 112 atoms): 25 to 45 s each on 16 vCPUs (AMD EPYC).", "RPBE single point on a slab in our DFT code, with a search for lower electronic states, 3 runs (64 to 112 atoms): 17 to 47 s each on 16 vCPUs (AMD EPYC)."]}